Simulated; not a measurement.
{"series": "ZrO2 with n Ta on cation sites and n N on anion sites, in a cell of 32 formula units, stress-free", "what_changes": "the number n", "about": "These values are gathered from the members' own records, and the series may have further members that aren't given here. A pair of members is compared in the methods that have both. The methods disagree on it if two put it in opposite orders, each by more than any stated margin, and it's otherwise too close to tell if one is within that margin. Signs are counted likewise. A percentage is null where the mean size is within the margin. Agreement between methods doesn't show that they're right.", "quantities": [{"quantity": "the monoclinic (P2₁/c) phase's energy over the polar phase's, in meV per formula unit", "methods_and_checks": ["DFT, from structures that the learned potential PET-MAD proposed. Each semilocal functional has its own relaxations, and any other method is a single point on those of r²SCAN+rVV10. The nearest checks against measurements follow, for r²SCAN+rVV10. The tetragonal phase's energy over the monoclinic's at 0 K, against the heats of that change in hot HfO2 and ZrO2: 28% too high on 2 values (mark 30%); the change is 98% off. This missed our marks. Whether the dopants with which one lab found a high remanent polarisation (Y, La, Sr, Ba, Nd, Sm and Er) favour polar over monoclinic HfO2, at 6.25%, more than those with a low one (Al, Ga, In, Mg, Co and Ni): 42 of 42 pairs go the right way. This met our marks. The order within either group wasn't tested. Which way HfO2's phases move with more Y, Sr, Ba, Mg or Ce, against experiment: 5 of 6 go the right way. This met our marks. The wrong one is Mg's."], "members": [{"member": "n = 0 (Zr32O64)", "r²SCAN+rVV10": -34.2, "r²SCAN": -50.4, "PBEsol": -52.7, "LDA": -39.5, "HSE06": -62.7, "RPA@r²SCAN": -39.3}, {"member": "n = 1 (Zr31TaO63N)", "r²SCAN+rVV10": -37.0, "r²SCAN": -53.2, "PBEsol": -55.6, "LDA": -42.8, "HSE06": -65.4}, {"member": "n = 2 (Zr30Ta2O62N2)", "r²SCAN+rVV10": -40.5, "r²SCAN": -56.7, "PBEsol": -59.2, "LDA": -46.7, "HSE06": -69.4}, {"member": "n = 4 (Zr28Ta4O60N4)", "r²SCAN+rVV10": -46.2, "r²SCAN": -62.3, "PBEsol": -65.0, "LDA": -53.0, "HSE06": -76.0}], "agreement": {"margin": 2.0, "all methods": {"on_each_member's_sign": {"agree": 4, "disagree": 0}, "on_each_pair's_order": {"agree": 6, "disagree": 0}}, "r²SCAN against r²SCAN+rVV10": {"on_each_member's_sign": {"agree": 4, "disagree": 0}, "on_each_pair's_order": {"agree": 6, "disagree": 0}, "mean_difference": -16.2, "mean_absolute_difference_as_percent_of_the_mean_size": 41.0, "mean_absolute_difference_in_changes_between_members_as_percent_of_their_mean_size": 0.8}, "PBEsol against r²SCAN+rVV10": {"on_each_member's_sign": {"agree": 4, "disagree": 0}, "on_each_pair's_order": {"agree": 6, "disagree": 0}, "mean_difference": -18.6, "mean_absolute_difference_as_percent_of_the_mean_size": 47.2, "mean_absolute_difference_in_changes_between_members_as_percent_of_their_mean_size": 2.5}, "LDA against r²SCAN+rVV10": {"on_each_member's_sign": {"agree": 4, "disagree": 0}, "on_each_pair's_order": {"agree": 6, "disagree": 0}, "mean_difference": -6.02, "mean_absolute_difference_as_percent_of_the_mean_size": 15.3, "mean_absolute_difference_in_changes_between_members_as_percent_of_their_mean_size": 12.4}, "HSE06 against r²SCAN+rVV10": {"on_each_member's_sign": {"agree": 4, "disagree": 0}, "on_each_pair's_order": {"agree": 6, "disagree": 0}, "mean_difference": -28.9, "mean_absolute_difference_as_percent_of_the_mean_size": 73.2, "mean_absolute_difference_in_changes_between_members_as_percent_of_their_mean_size": 11.6}}}, {"quantity": "the tetragonal (P4₂/nmc) phase's energy over the polar phase's, in meV per formula unit", "methods_and_checks": ["DFT, from structures that the learned potential PET-MAD proposed. Each semilocal functional has its own relaxations, and any other method is a single point on those of r²SCAN+rVV10. The nearest checks against measurements follow, for r²SCAN+rVV10. The tetragonal phase's energy over the monoclinic's at 0 K, against the heats of that change in hot HfO2 and ZrO2: 28% too high on 2 values (mark 30%); the change is 98% off. This missed our marks. Whether the dopants with which one lab found a high remanent polarisation (Y, La, Sr, Ba, Nd, Sm and Er) favour polar over monoclinic HfO2, at 6.25%, more than those with a low one (Al, Ga, In, Mg, Co and Ni): 42 of 42 pairs go the right way. This met our marks. The order within either group wasn't tested. Which way HfO2's phases move with more Y, Sr, Ba, Mg or Ce, against experiment: 5 of 6 go the right way. This met our marks. The wrong one is Mg's."], "members": [{"member": "n = 0 (Zr32O64)", "r²SCAN+rVV10": 26.8, "r²SCAN": 30.4, "PBEsol": 26.0, "LDA": 10.1, "HSE06": 31.7, "RPA@r²SCAN": 24.3}, {"member": "n = 1 (Zr31TaO63N)", "r²SCAN+rVV10": 28.5, "r²SCAN": 31.2, "PBEsol": 28.7, "LDA": 14.1, "HSE06": 33.3}, {"member": "n = 2 (Zr30Ta2O62N2)", "r²SCAN+rVV10": 28.5, "r²SCAN": 29.5, "PBEsol": 30.2, "LDA": 17.6, "HSE06": 32.3}, {"member": "n = 4 (Zr28Ta4O60N4)", "r²SCAN+rVV10": 33.2, "r²SCAN": 30.2, "PBEsol": 38.8, "LDA": 32.5, "HSE06": 34.3}], "agreement": {"margin": 2.0, "all methods": {"on_each_member's_sign": {"agree": 4, "disagree": 0}, "on_each_pair's_order": {"agree": 0, "disagree": 0, "too_close_to_tell": 6}}, "r²SCAN against r²SCAN+rVV10": {"on_each_member's_sign": {"agree": 4, "disagree": 0}, "on_each_pair's_order": {"agree": 0, "disagree": 0, "too_close_to_tell": 6}, "mean_difference": 1.07, "mean_absolute_difference_as_percent_of_the_mean_size": 8.8, "mean_absolute_difference_in_changes_between_members_as_percent_of_their_mean_size": 112.0}, "PBEsol against r²SCAN+rVV10": {"on_each_member's_sign": {"agree": 4, "disagree": 0}, "on_each_pair's_order": {"agree": 3, "disagree": 0, "too_close_to_tell": 3}, "mean_difference": 1.67, "mean_absolute_difference_as_percent_of_the_mean_size": 7.1, "mean_absolute_difference_in_changes_between_members_as_percent_of_their_mean_size": 107.8}, "LDA against r²SCAN+rVV10": {"on_each_member's_sign": {"agree": 4, "disagree": 0}, "on_each_pair's_order": {"agree": 3, "disagree": 0, "too_close_to_tell": 3}, "mean_difference": -10.7, "mean_absolute_difference_as_percent_of_the_mean_size": 36.5, "mean_absolute_difference_in_changes_between_members_as_percent_of_their_mean_size": 268.2}, "HSE06 against r²SCAN+rVV10": {"on_each_member's_sign": {"agree": 4, "disagree": 0}, "on_each_pair's_order": {"agree": 1, "disagree": 0, "too_close_to_tell": 5}, "mean_difference": 3.65, "mean_absolute_difference_as_percent_of_the_mean_size": 12.5, "mean_absolute_difference_in_changes_between_members_as_percent_of_their_mean_size": 64.6}}}, {"quantity": "the polar phase's gap, in eV", "methods_and_checks": ["DFT, from structures that the learned potential PET-MAD proposed. Each semilocal functional has its own relaxations, and any other method is a single point on those of r²SCAN+rVV10. The gap counts a defect's level. The nearest checks against measurements follow. The HSE06 gap, against a film of Hf0.5Zr0.5O2: 6% too high on 1 value (mark 10%). This met our marks."], "members": [{"member": "n = 0 (Zr32O64)", "r²SCAN+rVV10": 4.4, "r²SCAN": 4.4, "PBEsol": 3.87, "LDA": 3.9, "HSE06": 5.52, "G₀W₀@r²SCAN": 5.76}, {"member": "n = 1 (Zr31TaO63N)", "r²SCAN+rVV10": 3.92, "r²SCAN": 3.94, "PBEsol": 3.46, "LDA": 3.45, "HSE06": 4.91}, {"member": "n = 2 (Zr30Ta2O62N2)", "r²SCAN+rVV10": 3.83, "r²SCAN": 3.86, "PBEsol": 3.38, "LDA": 3.37, "HSE06": 4.82}, {"member": "n = 4 (Zr28Ta4O60N4)", "r²SCAN+rVV10": 3.53, "r²SCAN": 3.55, "PBEsol": 3.1, "LDA": 3.09, "HSE06": 4.47}], "agreement": {"margin": 0.03, "all methods": {"on_each_member's_sign": {"agree": 4, "disagree": 0}, "on_each_pair's_order": {"agree": 6, "disagree": 0}}, "r²SCAN against r²SCAN+rVV10": {"on_each_member's_sign": {"agree": 4, "disagree": 0}, "on_each_pair's_order": {"agree": 6, "disagree": 0}, "mean_difference": 0.0175, "mean_absolute_difference_as_percent_of_the_mean_size": 0.4, "mean_absolute_difference_in_changes_between_members_as_percent_of_their_mean_size": 3.3}, "PBEsol against r²SCAN+rVV10": {"on_each_member's_sign": {"agree": 4, "disagree": 0}, "on_each_pair's_order": {"agree": 6, "disagree": 0}, "mean_difference": -0.468, "mean_absolute_difference_as_percent_of_the_mean_size": 11.9, "mean_absolute_difference_in_changes_between_members_as_percent_of_their_mean_size": 11.5}, "LDA against r²SCAN+rVV10": {"on_each_member's_sign": {"agree": 4, "disagree": 0}, "on_each_pair's_order": {"agree": 6, "disagree": 0}, "mean_difference": -0.468, "mean_absolute_difference_as_percent_of_the_mean_size": 11.9, "mean_absolute_difference_in_changes_between_members_as_percent_of_their_mean_size": 7.0}, "HSE06 against r²SCAN+rVV10": {"on_each_member's_sign": {"agree": 4, "disagree": 0}, "on_each_pair's_order": {"agree": 6, "disagree": 0}, "mean_difference": 1.01, "mean_absolute_difference_as_percent_of_the_mean_size": 25.8, "mean_absolute_difference_in_changes_between_members_as_percent_of_their_mean_size": 20.0}}}, {"quantity": "the barrier to uniform reversal by the tetragonal structure, in meV per formula unit", "methods_and_checks": ["DFT, from structures that the learned potential PET-MAD proposed. Each semilocal functional has its own relaxations, and any other method is a single point on those of r²SCAN+rVV10. A barrier is its top over the starting state, so it leaves out the larger climb from any lower structure on the way. Barriers have no measured values. The nearest checks against measurements follow, for r²SCAN+rVV10. The steepest slope of a uniform reversal's energy against its polarisation, on the route where it's least, against the coercive fields along c of (111) HfO2 films with Ce, Y or Zr: 7.7 times as large on 5 values (mark 50%). This missed our marks. Films switch by nuclei and moving walls."], "members": [{"member": "n = 0 (Zr32O64)", "r²SCAN+rVV10": 42.2, "r²SCAN": 40.8, "PBEsol": 41.5, "LDA": 39.0, "HSE06": 41.1, "RPA@r²SCAN": 45.6}, {"member": "n = 1 (Zr31TaO63N)", "r²SCAN+rVV10": 42.4, "r²SCAN": 41.2, "PBEsol": 42.1, "LDA": 40.0, "HSE06": 41.6}, {"member": "n = 2 (Zr30Ta2O62N2)", "r²SCAN+rVV10": 42.9, "r²SCAN": 41.6, "PBEsol": 42.7, "LDA": 40.2, "HSE06": 42.2}, {"member": "n = 4 (Zr28Ta4O60N4)", "r²SCAN+rVV10": 47.1, "r²SCAN": 45.0, "PBEsol": 48.6, "LDA": 47.0, "HSE06": 46.2}], "agreement": {"margin": 2.0, "all methods": {"on_each_member's_sign": {"agree": 4, "disagree": 0}, "on_each_pair's_order": {"agree": 3, "disagree": 0, "too_close_to_tell": 3}}, "r²SCAN against r²SCAN+rVV10": {"on_each_member's_sign": {"agree": 4, "disagree": 0}, "on_each_pair's_order": {"agree": 3, "disagree": 0, "too_close_to_tell": 3}, "mean_difference": -1.5, "mean_absolute_difference_as_percent_of_the_mean_size": 3.4, "mean_absolute_difference_in_changes_between_members_as_percent_of_their_mean_size": 18.4}, "PBEsol against r²SCAN+rVV10": {"on_each_member's_sign": {"agree": 4, "disagree": 0}, "on_each_pair's_order": {"agree": 3, "disagree": 0, "too_close_to_tell": 3}, "mean_difference": 0.075, "mean_absolute_difference_as_percent_of_the_mean_size": 1.5, "mean_absolute_difference_in_changes_between_members_as_percent_of_their_mean_size": 44.1}, "LDA against r²SCAN+rVV10": {"on_each_member's_sign": {"agree": 4, "disagree": 0}, "on_each_pair's_order": {"agree": 3, "disagree": 0, "too_close_to_tell": 3}, "mean_difference": -2.1, "mean_absolute_difference_as_percent_of_the_mean_size": 4.8, "mean_absolute_difference_in_changes_between_members_as_percent_of_their_mean_size": 63.2}, "HSE06 against r²SCAN+rVV10": {"on_each_member's_sign": {"agree": 4, "disagree": 0}, "on_each_pair's_order": {"agree": 3, "disagree": 0, "too_close_to_tell": 3}, "mean_difference": -0.875, "mean_absolute_difference_as_percent_of_the_mean_size": 2.0, "mean_absolute_difference_in_changes_between_members_as_percent_of_their_mean_size": 8.6}}}, {"quantity": "the barrier to uniform reversal across the cation planes, in meV per formula unit", "methods_and_checks": ["DFT, from structures that the learned potential PET-MAD proposed. Each semilocal functional has its own relaxations, and any other method is a single point on those of r²SCAN+rVV10. A barrier is its top over the starting state, so it leaves out the larger climb from any lower structure on the way. Barriers have no measured values. The nearest checks against measurements follow, for r²SCAN+rVV10. The steepest slope of a uniform reversal's energy against its polarisation, on the route where it's least, against the coercive fields along c of (111) HfO2 films with Ce, Y or Zr: 7.7 times as large on 5 values (mark 50%). This missed our marks. Films switch by nuclei and moving walls."], "members": [{"member": "n = 0 (Zr32O64)", "r²SCAN+rVV10": 129.1, "r²SCAN": 142.4, "PBEsol": 134.8, "LDA": 130.7, "HSE06": 163.8, "RPA@r²SCAN": 144.0}, {"member": "n = 1 (Zr31TaO63N)", "r²SCAN+rVV10": 128.6, "r²SCAN": 140.9, "PBEsol": 133.1, "LDA": 129.9, "HSE06": 161.4}, {"member": "n = 2 (Zr30Ta2O62N2)", "r²SCAN+rVV10": 129.6, "r²SCAN": 140.9, "PBEsol": 134.2, "LDA": 133.2, "HSE06": 160.9}, {"member": "n = 4 (Zr28Ta4O60N4)", "r²SCAN+rVV10": 120.1, "r²SCAN": 129.3, "PBEsol": 123.7, "LDA": 124.8, "HSE06": 147.4}], "agreement": {"margin": 2.0, "all methods": {"on_each_member's_sign": {"agree": 4, "disagree": 0}, "on_each_pair's_order": {"agree": 3, "disagree": 1, "too_close_to_tell": 2}}, "r²SCAN against r²SCAN+rVV10": {"on_each_member's_sign": {"agree": 4, "disagree": 0}, "on_each_pair's_order": {"agree": 3, "disagree": 0, "too_close_to_tell": 3}, "mean_difference": 11.5, "mean_absolute_difference_as_percent_of_the_mean_size": 9.1, "mean_absolute_difference_in_changes_between_members_as_percent_of_their_mean_size": 45.9}, "PBEsol against r²SCAN+rVV10": {"on_each_member's_sign": {"agree": 4, "disagree": 0}, "on_each_pair's_order": {"agree": 3, "disagree": 0, "too_close_to_tell": 3}, "mean_difference": 4.6, "mean_absolute_difference_as_percent_of_the_mean_size": 3.6, "mean_absolute_difference_in_changes_between_members_as_percent_of_their_mean_size": 22.1}, "LDA against r²SCAN+rVV10": {"on_each_member's_sign": {"agree": 4, "disagree": 0}, "on_each_pair's_order": {"agree": 3, "disagree": 0, "too_close_to_tell": 3}, "mean_difference": 2.8, "mean_absolute_difference_as_percent_of_the_mean_size": 2.2, "mean_absolute_difference_in_changes_between_members_as_percent_of_their_mean_size": 42.1}, "HSE06 against r²SCAN+rVV10": {"on_each_member's_sign": {"agree": 4, "disagree": 0}, "on_each_pair's_order": {"agree": 3, "disagree": 0, "too_close_to_tell": 3}, "mean_difference": 31.5, "mean_absolute_difference_as_percent_of_the_mean_size": 24.9, "mean_absolute_difference_in_changes_between_members_as_percent_of_their_mean_size": 81.7}}}, {"quantity": "the barrier on the lowest free path found, in meV per formula unit", "methods_and_checks": ["DFT, from structures that the learned potential PET-MAD proposed. Each semilocal functional has its own relaxations, and any other method is a single point on those of r²SCAN+rVV10. A barrier is its top over the starting state, so it leaves out the larger climb from any lower structure on the way. On a free path the rows of atoms needn't reverse in step, so its barrier depends on the cell's size. The main method is r²SCAN+rVV10. The other methods have only the saddle that is highest in the main one. Barriers have no measured values. The nearest checks against measurements follow, for r²SCAN+rVV10. The steepest slope of a uniform reversal's energy against its polarisation, on the route where it's least, against the coercive fields along c of (111) HfO2 films with Ce, Y or Zr: 7.7 times as large on 5 values (mark 50%). This missed our marks. Films switch by nuclei and moving walls."], "members": [{"member": "n = 0 (Zr32O64)", "note": "Its rows are in step at its top.", "r²SCAN+rVV10": 42.2, "r²SCAN": 40.8, "PBEsol": 41.6, "LDA": 38.3, "HSE06": 40.9}, {"member": "n = 1 (Zr31TaO63N)", "note": "Its rows are in step at its top.", "r²SCAN+rVV10": 41.3, "r²SCAN": 40.2, "PBEsol": 40.6, "LDA": 36.9, "HSE06": 40.4}, {"member": "n = 2 (Zr30Ta2O62N2)", "r²SCAN+rVV10": 41.9, "r²SCAN": 40.1, "PBEsol": 41.8, "LDA": 38.9, "HSE06": 40.6}, {"member": "n = 4 (Zr28Ta4O60N4)", "r²SCAN+rVV10": 41.3, "r²SCAN": 38.7, "PBEsol": 42.9, "LDA": 40.8, "HSE06": 40.4}], "agreement": {"margin": 2.0, "all methods": {"on_each_member's_sign": {"agree": 4, "disagree": 0}, "on_each_pair's_order": {"agree": 0, "disagree": 1, "too_close_to_tell": 5}}, "r²SCAN against r²SCAN+rVV10": {"on_each_member's_sign": {"agree": 4, "disagree": 0}, "on_each_pair's_order": {"agree": 0, "disagree": 0, "too_close_to_tell": 6}, "mean_difference": -1.72, "mean_absolute_difference_as_percent_of_the_mean_size": 4.1, "mean_absolute_difference_in_changes_between_members_as_percent_of_their_mean_size": null}, "PBEsol against r²SCAN+rVV10": {"on_each_member's_sign": {"agree": 4, "disagree": 0}, "on_each_pair's_order": {"agree": 0, "disagree": 0, "too_close_to_tell": 6}, "mean_difference": 0.05, "mean_absolute_difference_as_percent_of_the_mean_size": 1.8, "mean_absolute_difference_in_changes_between_members_as_percent_of_their_mean_size": null}, "LDA against r²SCAN+rVV10": {"on_each_member's_sign": {"agree": 4, "disagree": 0}, "on_each_pair's_order": {"agree": 0, "disagree": 0, "too_close_to_tell": 6}, "mean_difference": -2.95, "mean_absolute_difference_as_percent_of_the_mean_size": 7.1, "mean_absolute_difference_in_changes_between_members_as_percent_of_their_mean_size": null}, "HSE06 against r²SCAN+rVV10": {"on_each_member's_sign": {"agree": 4, "disagree": 0}, "on_each_pair's_order": {"agree": 0, "disagree": 0, "too_close_to_tell": 6}, "mean_difference": -1.1, "mean_absolute_difference_as_percent_of_the_mean_size": 2.6, "mean_absolute_difference_in_changes_between_members_as_percent_of_their_mean_size": null}}}, {"quantity": "the polarisation that reverses by the tetragonal structure, in μC/cm²", "methods_and_checks": ["DFT, from structures that the learned potential PET-MAD proposed. Each semilocal functional has its own relaxations, and any other method is a single point on those of r²SCAN+rVV10. The nearest checks against measurements follow, for r²SCAN+rVV10. The polarisation by the tetragonal route, against spontaneous ones inferred from Y-doped HfO2 films: 12% off on 3 values (mark 20%). This met our marks. That polarisation, against √3 times the remanent one of (111) HfO2 films with Ce, Y or Zr: 2.1 times as large on 5 values (mark 20%); the changes are 46% off; 2 of 2 go the right way. This missed our marks. A remanent value counts only the part of a film that is polar and switches."], "members": [{"member": "n = 0 (Zr32O64)", "r²SCAN+rVV10": 53.7, "r²SCAN": 51.7, "PBEsol": 54.5, "LDA": 56.4}, {"member": "n = 1 (Zr31TaO63N)", "r²SCAN+rVV10": 53.5, "r²SCAN": 51.5, "PBEsol": 54.4, "LDA": 56.4}, {"member": "n = 2 (Zr30Ta2O62N2)", "r²SCAN+rVV10": 53.2, "r²SCAN": 51.1, "PBEsol": 54.2, "LDA": 56.2}, {"member": "n = 4 (Zr28Ta4O60N4)", "r²SCAN+rVV10": 53.9, "r²SCAN": 51.9, "PBEsol": 55.0, "LDA": 57.0}], "agreement": {"margin": 0.3, "all methods": {"on_each_member's_sign": {"agree": 4, "disagree": 0}, "on_each_pair's_order": {"agree": 2, "disagree": 0, "too_close_to_tell": 4}}, "r²SCAN against r²SCAN+rVV10": {"on_each_member's_sign": {"agree": 4, "disagree": 0}, "on_each_pair's_order": {"agree": 3, "disagree": 0, "too_close_to_tell": 3}, "mean_difference": -2.03, "mean_absolute_difference_as_percent_of_the_mean_size": 3.8, "mean_absolute_difference_in_changes_between_members_as_percent_of_their_mean_size": 13.0}, "PBEsol against r²SCAN+rVV10": {"on_each_member's_sign": {"agree": 4, "disagree": 0}, "on_each_pair's_order": {"agree": 2, "disagree": 0, "too_close_to_tell": 4}, "mean_difference": 0.95, "mean_absolute_difference_as_percent_of_the_mean_size": 1.8, "mean_absolute_difference_in_changes_between_members_as_percent_of_their_mean_size": 43.5}, "LDA against r²SCAN+rVV10": {"on_each_member's_sign": {"agree": 4, "disagree": 0}, "on_each_pair's_order": {"agree": 2, "disagree": 0, "too_close_to_tell": 4}, "mean_difference": 2.92, "mean_absolute_difference_as_percent_of_the_mean_size": 5.5, "mean_absolute_difference_in_changes_between_members_as_percent_of_their_mean_size": 56.5}}}, {"quantity": "the polarisation that reverses across the cation planes, in μC/cm²", "methods_and_checks": ["DFT, from structures that the learned potential PET-MAD proposed. Each semilocal functional has its own relaxations, and any other method is a single point on those of r²SCAN+rVV10. The nearest checks against measurements follow, for r²SCAN+rVV10. The polarisation by the tetragonal route, against spontaneous ones inferred from Y-doped HfO2 films: 12% off on 3 values (mark 20%). This met our marks. That polarisation, against √3 times the remanent one of (111) HfO2 films with Ce, Y or Zr: 2.1 times as large on 5 values (mark 20%); the changes are 46% off; 2 of 2 go the right way. This missed our marks. A remanent value counts only the part of a film that is polar and switches."], "members": [{"member": "n = 0 (Zr32O64)", "r²SCAN+rVV10": 66.5, "r²SCAN": 67.8, "PBEsol": 66.2, "LDA": 66.1}, {"member": "n = 1 (Zr31TaO63N)", "r²SCAN+rVV10": 66.4, "r²SCAN": 67.8, "PBEsol": 66.2, "LDA": 66.1}, {"member": "n = 2 (Zr30Ta2O62N2)", "r²SCAN+rVV10": 66.6, "r²SCAN": 68.0, "PBEsol": 66.3, "LDA": 66.2}, {"member": "n = 4 (Zr28Ta4O60N4)", "r²SCAN+rVV10": 65.8, "r²SCAN": 67.2, "PBEsol": 65.4, "LDA": 65.5}], "agreement": {"margin": 0.3, "all methods": {"on_each_member's_sign": {"agree": 4, "disagree": 0}, "on_each_pair's_order": {"agree": 3, "disagree": 0, "too_close_to_tell": 3}}, "r²SCAN against r²SCAN+rVV10": {"on_each_member's_sign": {"agree": 4, "disagree": 0}, "on_each_pair's_order": {"agree": 3, "disagree": 0, "too_close_to_tell": 3}, "mean_difference": 1.38, "mean_absolute_difference_as_percent_of_the_mean_size": 2.1, "mean_absolute_difference_in_changes_between_members_as_percent_of_their_mean_size": 12.0}, "PBEsol against r²SCAN+rVV10": {"on_each_member's_sign": {"agree": 4, "disagree": 0}, "on_each_pair's_order": {"agree": 3, "disagree": 0, "too_close_to_tell": 3}, "mean_difference": -0.3, "mean_absolute_difference_as_percent_of_the_mean_size": 0.5, "mean_absolute_difference_in_changes_between_members_as_percent_of_their_mean_size": 24.0}, "LDA against r²SCAN+rVV10": {"on_each_member's_sign": {"agree": 4, "disagree": 0}, "on_each_pair's_order": {"agree": 3, "disagree": 0, "too_close_to_tell": 3}, "mean_difference": -0.35, "mean_absolute_difference_as_percent_of_the_mean_size": 0.5, "mean_absolute_difference_in_changes_between_members_as_percent_of_their_mean_size": 16.0}}}]}